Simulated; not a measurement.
{"formula": "UO2(IO3)2", "space_group": "P2_1/c", "property": "Bader charges", "method": {"name": "r²SCAN, with Bader's analysis of the density", "program": "our DFT code", "known_error": "In our tests on over 100 crystals, our DFT code's and VASP's mean charges of an element differed by 0.01 e in the median, and by about 0.3 e at most, in perchlorates, where our DFT code's match a calculation with all the electrons."}, "notes": ["Sites are numbered by element in the order of the structure's list, and are given only where an element's atoms differ by 0.05 e or more.", "A Bader charge is not an oxidation state: in a salt it's usually smaller, and in an alloy it also counts how the atoms share the space.", "Our own script averages the atoms' charges, and gives any maximum of the density on a bond between two like atoms of a non-metal or metalloid to those atoms.", "The values leave out spin–orbit coupling.", "The remaining notes are on the crystal's structure and ground state.", "Where empty 5f levels set the gap, that in r²SCAN can be far narrower than a hybrid functional's, and we haven't tested it against measurement.", "With spin–orbit coupling a gap in r²SCAN is usually too narrow, so it needn't be nearer the real one than the gap without."], "values": {"mean_charges_e": {"U": 3.1, "I": 2.77, "O": -1.08}, "charges_of_unlike_sites_e": {"O1": -1.14, "O2": -0.93, "O3": -1.15, "O4": -1.1}, "mean_basin_volumes_Å3": {"U": 14.3, "I": 17.2, "O": 16.1}}, "structure": {"cell": {"a": 4.247, "b": 16.581, "c": 5.731, "beta": 117.58}, "sites": [["U", "2a", 0, 0, 0], ["I", "4e", 0.4011, 0.162, 0.7202], ["O", "4e", 0.1635, 0.6306, 0.7439], ["O", "4e", 0.1816, 0.0554, 0.3013], ["O", "4e", 0.4214, 0.0642, 0.8883], ["O", "4e", 0.4443, 0.7261, 0.4964]], "relaxed_in": "r²SCAN", "starting_structure": "a measured one from the Crystallography Open Database"}, "ground_state": {"method": "r²SCAN", "program": "our DFT code", "energy_above_hull_meV_per_atom": 0, "magnetic_order": "none"}, "run_times": {"this_property": ["Our DFT code, r²SCAN single point with Bader charges (22 atoms, 120 k-points): 24 s on 16 vCPUs (AMD EPYC)."]}}